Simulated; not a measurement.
{"formula": "Au13Ge2", "space_group": "P-1", "property": "relaxed structure and formation energy", "method": {"name": "r²SCAN", "program": "dft", "known_error": "On alloys and other crystals with few anions or none in our tests, it missed measured formation enthalpies by 0.05 eV per atom and volumes by 1.5% on average. Its competing phases and elements may have used any of our builds. Put on one zero, their energies agreed within 0.13 meV per atom in nine of ten, but about one magnetic run in fifty ended in another state."}, "notes": ["The values with spin–orbit coupling rest on a further run, with no atom moved. All the others leave it out.", "The hull is built from a list of measured and predicted phases of these elements, in the same method. Most of those were relaxed by a learned potential and then loosely by DFT, which in a few left the potential's cell as it was.", "In our tests the cohesive energies of 22 transition metals missed by 0.4 eV per atom on average, and a compound carries its elements' errors in proportion.", "The states at the Fermi level are averaged over about 0.1 eV.", "A label such as Au1 counts that element's sites, in the structure's order.", "The formation energy is relative to fcc Au and diamond Ge.", "Our list of phases has no other structure of this formula, so none was compared."], "structure": {"cell": {"a": 5.381, "b": 7.037, "c": 7.665, "alpha": 99.97, "beta": 98.57, "gamma": 102.79}, "sites": [["Au", "1a", 0, 0, 0], ["Au", "2i", 0.041, 0.6916, 0.7292], ["Au", "2i", 0.1973, 0.7223, 0.3975], ["Au", "2i", 0.2541, 0.1383, 0.5008], ["Au", "2i", 0.2749, 0.595, 0.0385], ["Au", "2i", 0.4969, 0.5779, 0.6884], ["Au", "2i", 0.5084, 0.9937, 0.8041], ["Ge", "2i", 0.2043, 0.2512, 0.8292]], "relaxed_in": "r²SCAN", "before_relaxation": {"source": "a calculated one from the Alexandria database", "space_group": "P-1", "cell": {"a": 5.425, "b": 7.258, "c": 7.643, "alpha": 100.42, "beta": 98.57, "gamma": 103.84}, "sites": [["Au", "1a", 0, 0, 0], ["Au", "2i", 0.0254, 0.6837, 0.7365], ["Au", "2i", 0.2034, 0.7266, 0.4075], ["Au", "2i", 0.2449, 0.1347, 0.491], ["Au", "2i", 0.2777, 0.5981, 0.0447], ["Au", "2i", 0.4766, 0.5681, 0.6863], ["Au", "2i", 0.4978, 0.9891, 0.8028], ["Ge", "2i", 0.2009, 0.2516, 0.8293]]}}, "values": {"formation_energy_eV_per_atom": 0.071, "energy_above_hull_meV_per_atom": 71, "cohesive_energy_eV_per_atom": 3.41, "band_gap_eV": 0.0, "states_at_fermi_level_per_eV_per_atom": 0.26, "unenhanced_sommerfeld_coefficient_mJ_per_K2_per_mol_of_atoms": 0.61, "density_g_per_cm3": 16.44, "volume_Å3_per_atom": 18.22, "magnetic_order": "none", "formation_energy_with_spin_orbit_eV_per_atom": 0.073, "band_gap_with_spin_orbit_eV": 0.0, "states_at_fermi_level_with_spin_orbit_per_eV_per_atom": 0.27, "dimensions_of_bonding": 3, "is_polar": false, "nearest_neighbours_Å": {"Au–Ge": 2.53, "Au–Au": 2.78}, "neighbours": {"Au1": "2 Ge at 2.53 Å (180° apart) and 4 Au (2 at 2.80 and 2 at 2.83 Å)", "Au2": "9 Au (8 at 2.78 to 2.84 and 1 at 3.28 Å)", "Au3 and Au4": "1 Ge at 2.58 to 2.63 Å and 9 Au at 2.79 to 3.07 Å", "Au5": "3 Ge (1 at 2.58, 1 at 2.74 and 1 at 3.24 Å) and 8 Au at 2.78 to 3.28 Å", "Au6": "10 Au at 2.79 to 3.09 Å and 1 Ge at 2.95 Å", "Au7": "1 Ge at 2.70 Å and 8 Au at 2.82 to 3.05 Å", "Ge": "8 Au at 2.53 to 3.24 Å"}, "lowest_mixture_of_other_formulas": [{"formula": "Au", "share_of_atoms": 0.867}, {"formula": "Ge", "share_of_atoms": 0.133}], "energy_above_that_mixture_meV_per_atom": 71}, "notes_on_the_results": {"notes": ["DFT reaches this structure both by itself and after a learned potential has taken the relaxation's first steps. No distortion of lower symmetry was looked for, except any that an order of spins or orbitals brings, so the crystal may be unstable against one.", "No lower state came from starting with parallel spins."]}, "run_times": {"relaxation_and_ground_state": ["The learned potential PET-MAD, first guess at the structure, which DFT may not use (15 atoms): 14 s on 4 vCPUs (AMD EPYC).", "r²SCAN single point, 6 runs (15 atoms): from 7 s (45 k-points, spin-polarised) to 39 s (315 k-points) on 16 vCPUs, summing to 2.1 min.", "r²SCAN relaxation, 4 runs (15 atoms): from 13 s (60 k-points, 6 steps) to 2.0 min (140 k-points, 14 steps) on 16 vCPUs, summing to 5.5 min.", "r²SCAN single point with band energies (15 atoms, 200 k-points, bands at 454 k-points): 61 s on 16 vCPUs (Intel Xeon).", "r²SCAN single point with density of states (15 atoms, 72 k-points, 576-point k-mesh for the density of states): 24 s on 16 vCPUs (Intel Xeon).", "r²SCAN+SOC single point with density of states (15 atoms, 72 k-points, 576-point k-mesh for the density of states): 2.4 min on 16 vCPUs (Intel Xeon).", "Together these used 3.1 vCPU-hours."]}}